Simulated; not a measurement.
{"formula": "SrPtSn", "space_group": "C2/m", "property": "orbital make-up of the electronic states", "method": {"name": "r²SCAN, with Löwdin's projections of the states", "program": "our DFT code", "known_error": "In our tests on 61 crystals, our DFT code and VASP agreed within 0.05 eV on a centre and 1 point on a share nine times in ten, but another choice of orbitals often changes a share by 10 to 60% of itself, and typically moves a centre by 0.1 eV, or by 0.3 for an early metal's d and 0.7 for a metal's p."}, "notes": ["Our DFT code projects the states on free atoms' orbitals, made orthogonal by Löwdin's method, and our own script averages over energy, so counts and shares are approximate.", "A shell's centre is the mean energy of the middle 80% of its filled states, over all its element's atoms, and its marks are the means around their 10% and 90% points. Its count includes its share of the bonds, so a formally empty shell has one too.", "Energies are from the Fermi level, and states are counted down to −12 eV, or −17 for Sn 5s and Sn 5p. A shell may have gaps between its marks, so its centre is a mean and needn't be a level. Weight in a distant band can pull a mark far out, and the centre too.", "Densities of states are of both spins, and are converged to about 5%, except beside narrow peaks and in dips. Those at the Fermi level are averaged over about 0.1 eV, so beside a steep edge they take in its tail.", "The rest of the states lies in shells that aren't named, such as most elements' outer s, or in no orbital, as between the atoms. Most metals' empty p shells aren't projected on, so their neighbours' counts and shares take in part of that weight.", "The empty d shell of Sr is projected on for the shares, and not for the counts.", "The d shell of Sr is wide enough to take in part of the neighbours' states, so its weight at the Fermi level can be too high.", "These states are calculated without spin–orbit coupling, which would split Pt 5d and Sn 5p."], "values": {"filled_shells": {"Pt 5d": {"electrons_per_atom": 9.2, "centre_eV": -3.36, "lower_mark_eV": -4.8, "upper_mark_eV": -2.1}, "Sn 5s": {"electrons_per_atom": 1.6, "centre_eV": -7.52, "lower_mark_eV": -9.2, "upper_mark_eV": -2.5}, "Sn 5p": {"electrons_per_atom": 3.2, "centre_eV": -2.77, "lower_mark_eV": -5.3, "upper_mark_eV": -0.7}}, "states_at_the_fermi_level_per_eV_per_atom": 0.42, "mean_states_per_eV_per_atom_in_ranges_from_the_fermi_level": {"−1.5 to 0 eV": 0.42, "−0.3 to 0 eV": 0.35, "0 to 0.3 eV": 0.45, "0 to 1.5 eV": 0.48}, "shares_at_the_fermi_level_percent": {"Sn 5p": 33, "Sr 4d": 27, "Pt 5d": 17, "Sn 5s": 4, "the rest": 18}, "states_at_the_fermi_level_per_eV_per_atom_of_its_element": {"Sr 4d": 0.34, "Pt 5d": 0.22, "Sn 5s": 0.052, "Sn 5p": 0.42}}, "structure": {"cell": {"a": 12.046, "b": 4.661, "c": 5.815, "beta": 100.73}, "sites": [["Sr", "4i", 0.1216, 0, 0.3215], ["Pt", "4i", 0.2024, 0, 0.8613], ["Sn", "4i", 0.4032, 0, 0.1775]], "relaxed_in": "r²SCAN", "starting_structure": "a calculated one from the Alexandria database"}, "ground_state": {"method": "r²SCAN", "program": "our DFT code", "energy_above_hull_meV_per_atom": 40, "magnetic_order": "none"}, "notes_on_the_results": {"notes": ["Within 1.5 eV of the Fermi level the density of states, per eV and atom and averaged over about 0.1 eV, is highest (0.76) at +1.45 eV. Within 1.5 eV of the Fermi level it is lowest (0.27) at −0.35 eV.", "The remaining notes are on the crystal's structure and ground state.", "The crystal lies 40 meV per atom above another structure of this formula, a measured one (COD 1535520) in space group Pnma."]}, "run_times": {"this_property": ["Our DFT code, r²SCAN single point with density of states, 2 runs (6 atoms, 384 k-points, 2,700-point k-mesh for the density of states): 43 to 46 s each on 16 vCPUs (Intel Xeon).", "Of these, the runs added for the analysis of the shells (methods run: r²SCAN) used 11 vCPU-minutes.", "Of these, the runs added for the analysis of the Fermi level (methods run: r²SCAN) used 12 vCPU-minutes.", "A calculation may also rest on runs that weren't added for it."]}}